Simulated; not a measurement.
{"material": "CaBi₂ on GaAs(001)", "family": "metallic compounds on III–V and II–VI semiconductors", "design": {"semiconductor": "GaAs", "face": "(001)", "contact": "CaBi2"}, "name": "CaBi₂ on GaAs(001)", "semiconductor": "GaAs", "semiconductor_face": "(001)", "contact": "CaBi2", "contact_structure": "relaxed from COD 7226121", "contact_space_group": "Cmcm", "spin": "none, so any magnetic order is left out", "terminating_element": null, "segregated_element": null, "method": "Periodic cells of alternating semiconductor and contact, each with two interfaces and its own orientation of the contact, which takes the strain. The learned potential PET-MAD chose each cell's endings and arrangement. Our DFT code then relaxed all but the semiconductor's middle in r²SCAN (PAW, 480 eV). A barrier joins r²SCAN's Fermi level to the bulk's HSE06 band edges through the electrostatic potential in that middle, with spin–orbit coupling in the valence edge. It and the interface energy are means of the cell's two interfaces. The interface energy is against the bulk semiconductor and the strained contact, whose strain energy is the learned potential's, at the chemical potentials given, which are in the middle of any range that is left free, and against the pure element for any added atoms. That with no reservoir has each cell at the potentials that favour it least, of those that the two crystals allow. A relaxation has settled once its forces are under 0.12 eV/Å and the next step promises under 0.03 eV, or once they are under 0.35 eV/Å and two steps have gained under 0.03 eV.", "check_against_measurements": {"summary": "This method failed its comparison with measurements on such contacts. Against 47 published barriers of cleanly laid contacts on III–V crystals, nearly all pure metals and two on an antimony-covered face, it was 0.30 eV off (root mean square), and 0.19 eV too low on average. The difference between two contacts on one crystal was 0.22 eV off, which is worse than the 0.17 eV of predicting none, though the difference between two semiconductors under one metal did beat that. These compounds, the ordered alloys and interface energies are unchecked. So these values are this method's, and aren't known to be a real contact's.", "properties": {}}, "notes": ["arsenic's chemical potential is against its layers as r²SCAN relaxed them, which lie much further apart than in grey arsenic", "every interface is clean and at 0 K; the search lets the outer 3 to 4 Å of each crystal mix, which for a reactive metal can take up most or all of the contact, as that may be only 11 Å thick", "the search is short and can miss the lowest arrangement, and the barriers have no image lowering or band bending", "the k-mesh is shifted to leave out the zone's centre, so states at a band's very edge aren't sampled; a negative barrier means that the Fermi level lies in the band, and its size is rough", "VASP supplied the band edges' small steps from the k-mesh to the true extrema, and the spin–orbit shift"], "caution": "Some of these results are doubtful; see the notes after them.", "electron_barrier_eV": 0.73, "hole_barrier_eV": 0.49, "hse06_band_gap_eV": 1.23, "interface_energy_J_per_m2": -0.35, "interface_energy_with_no_reservoir_J_per_m2": 0.45, "values_are": "means over the cells", "cells_without_a_result": 0, "barrier_standard_error_eV": 0.1, "barrier_standard_error_is": "from these cells' scatter", "chemical_potentials_against_the_elements_eV": {"Ga": -0.45, "As": -0.45, "Ca": -0.93, "Bi": -0.46}, "cells": [{"contact_face": "(010)", "contact_strains_percent": [-1.0, -6.0], "area_angstrom2": 80.4, "formula": "As45Bi23Ca18Ga40", "electron_barrier_eV": 0.83, "hole_barrier_eV": 0.39, "interface_energy_J_per_m2": -0.43, "k_mesh": [4, 4, 1], "largest_force_eV_per_angstrom": 0.087, "relaxation_settled": true, "thickest_mixed_layer_angstrom": 0.0, "contact_atoms": 41, "contact_atoms_over_3.6_angstrom_from_the_semiconductors": 31, "structure_from_the_learned_potential": {"lattice_angstrom": [[4.01, 8.019, 0.0], [-8.019, 4.01, 0.0], [-1.999, 3.063, 39.968]], "species": ["Bi", "Bi", "Bi", "Bi", "Bi", "Bi", "Bi", "Ca", "Ca", "Ca", "Ca", "Ca", "As", "As", "As", "As", "As", "Ga", "Ga", "Ga", "Ga", "Ga", "As", "As", "As", "As", "As", "Ga", "Ga", "Ga", "Ga", "Ga", "As", "As", "As", "As", "As", "Ga", "Ga", "Ga", "Ga", "Ga", "As", "As", "As", "As", "As", "Ga", "Ga", "Ga", "Ga", "Ga", "As", "As", "As", "As", "As", "Ga", "Ga", "Ga", "Ga", "Ga", "As", "As", "As", "As", "As", "Ga", "Ga", "Ga", "Ga", "Ga", "As", "As", "As", "As", "As", "Ga", "Ga", "Ga", "Ga", "Ga", "As", "As", "As", "As", "As", "Ga", "Ga", "Ga", "Ga", "Ga", "As", "As", "As", "As", "As", "Ca", "Ca", "Ca", "Ca", "Ca", "Bi", "Bi", "Bi", "Bi", "Bi", "Bi", "Bi", "Bi", "Ca", "Ca", "Ca", "Ca", "Bi", "Bi", "Bi", "Bi", "Bi", "Bi", "Bi", "Bi", "Ca", "Ca", "Ca", "Ca"], "cartesian_positions_angstrom": [[-3.88, 7.277, -15.491], [-2.216, 1.167, -15.453], [-0.339, 4.829, -15.476], [-2.235, 10.367, -15.458], [0.849, 1.932, -15.357], [-3.594, 4.097, -15.391], [2.494, 6.123, -15.232], [-2.015, 8.052, -12.622], [1.974, 4.01, -12.615], [-5.972, 4.031, -12.528], [-1.994, 3.963, -12.481], [2.034, 7.995, -12.366], [-0.016, 6.009, -11.501], [-4.0, 6.029, -11.506], [-3.98, 9.999, -11.485], [-0.009, 10.012, -11.484], [0.009, 2.001, -11.46], [-2.004, 6.034, -9.949], [-6.002, 6.023, -9.943], [2.012, 5.979, -9.942], [-2.0, 10.009, -9.933], [-2.004, 2.011, -9.91], [2.006, 8.002, -8.515], [-6.005, 4.008, -8.52], [-2.008, 4.023, -8.509], [-2.003, 8.015, -8.499], [-6.012, 8.011, -8.502], [-8.01, 4.006, -7.107], [-4.013, 4.01, -7.095], [0.003, 8.014, -7.094], [-0.002, 4.007, -7.093], [-4.006, 8.019, -7.086], [-4.007, 2.003, -5.675], [-4.01, 6.012, -5.67], [-4.009, 10.026, -5.673], [-0.002, 1.997, -5.677], [0.001, 6.011, -5.672], [2.005, 6.015, -4.253], [-2.005, 2.005, -4.253], [-2.005, 6.015, -4.253], [-2.005, 10.024, -4.253], [-6.015, 6.015, -4.253], [2.005, 8.019, -2.835], [-2.005, 4.01, -2.835], [-2.005, 8.019, -2.835], [-6.015, 4.01, -2.835], [2.005, 4.01, -2.835], [-4.01, 8.019, -1.418], [4.01, 8.019, -1.418], [0.0, 4.01, -1.418], [0.0, 8.019, -1.418], [-4.01, 4.01, -1.418], [-4.01, 10.024, 0.0], [0.0, 2.005, 0.0], [0.0, 6.015, 0.0], [-4.01, 2.005, 0.0], [-4.01, 6.015, 0.0], [-2.005, 6.015, 1.418], [-2.005, 10.024, 1.418], [-6.015, 6.015, 1.418], [2.005, 6.015, 1.418], [-2.005, 2.005, 1.418], [-2.005, 8.019, 2.835], [-6.015, 4.01, 2.835], [2.005, 4.01, 2.835], [2.005, 8.019, 2.835], [-2.005, 4.01, 2.835], [0.0, 4.01, 4.253], [0.0, 8.019, 4.253], [-4.01, 4.01, 4.253], [-4.01, 8.019, 4.253], [0.0, 0.0, 4.253], [-0.001, 6.012, 5.675], [-4.014, 2.005, 5.671], [-4.009, 6.014, 5.672], [-4.011, 10.025, 5.674], [0.003, 2.005, 5.676], [-2.009, 2.003, 7.088], [-6.01, 6.018, 7.097], [2.004, 6.016, 7.096], [-2.006, 10.027, 7.095], [-2.008, 6.022, 7.094], [-2.003, 4.01, 8.501], [1.987, 8.021, 8.505], [-6.02, 4.012, 8.512], [-6.001, 8.02, 8.514], [-2.006, 8.024, 8.512], [-4.005, 4.013, 9.925], [0.008, 4.019, 9.92], [3.986, 8.024, 9.921], [-0.014, 8.019, 9.948], [-3.993, 8.028, 9.951], [-0.008, 2.001, 11.476], [-0.005, 10.019, 11.492], [-4.001, 6.02, 11.503], [0.001, 6.016, 11.485], [-4.025, 10.045, 11.49], [-1.973, 4.025, 12.435], [-6.019, 3.991, 12.412], [-6.017, 7.994, 12.477], [1.982, 8.042, 12.536], [-2.021, 8.046, 12.616], [-4.221, 8.87, 15.306], [-0.12, 7.13, 15.325], [-6.156, 5.128, 15.46], [-2.228, 2.848, 15.456], [0.694, 4.069, 15.606], [-1.307, 10.063, 15.724], [-3.124, 5.962, 15.829], [2.912, 7.937, 15.804], [-5.333, 7.024, 18.207], [-1.099, 4.912, 18.274], [-3.201, 10.995, 18.335], [0.784, 9.006, 18.216], [-4.189, 4.01, 18.93], [-0.227, 1.938, 19.177], [-2.231, 7.926, 18.881], [1.816, 6.024, 19.157], [-3.121, 5.94, 21.13], [0.802, 3.969, 21.268], [-1.176, 9.97, 21.105], [2.882, 7.922, 21.6], [-2.214, 2.926, 22.045], [-6.106, 4.999, 21.871], [-0.179, 7.008, 22.006], [-4.177, 8.871, 21.849]]}, "structure_relaxed_in_r2scan": {"lattice_angstrom": [[4.01, 8.019, 0.0], [-8.019, 4.01, 0.0], [-1.954, 3.039, 39.925]], "species": ["Bi", "Bi", "Bi", "Bi", "Bi", "Bi", "Bi", "Ca", "Ca", "Ca", "Ca", "Ca", "As", "As", "As", "As", "As", "Ga", "Ga", "Ga", "Ga", "Ga", "As", "As", "As", "As", "As", "Ga", "Ga", "Ga", "Ga", "Ga", "As", "As", "As", "As", "As", "Ga", "Ga", "Ga", "Ga", "Ga", "As", "As", "As", "As", "As", "Ga", "Ga", "Ga", "Ga", "Ga", "As", "As", "As", "As", "As", "Ga", "Ga", "Ga", "Ga", "Ga", "As", "As", "As", "As", "As", "Ga", "Ga", "Ga", "Ga", "Ga", "As", "As", "As", "As", "As", "Ga", "Ga", "Ga", "Ga", "Ga", "As", "As", "As", "As", "As", "Ga", "Ga", "Ga", "Ga", "Ga", "As", "As", "As", "As", "As", "Ca", "Ca", "Ca", "Ca", "Ca", "Bi", "Bi", "Bi", "Bi", "Bi", "Bi", "Bi", "Bi", "Ca", "Ca", "Ca", "Ca", "Bi", "Bi", "Bi", "Bi", "Bi", "Bi", "Bi", "Bi", "Ca", "Ca", "Ca", "Ca"], "cartesian_positions_angstrom": [[-3.763, 7.266, -15.469], [-2.252, 1.131, -15.506], [-0.355, 4.848, -15.519], [-2.214, 10.312, -15.458], [0.782, 1.929, -15.363], [-3.635, 4.073, -15.378], [2.476, 6.082, -15.202], [-2.014, 8.048, -12.596], [1.974, 4.001, -12.629], [-5.96, 4.033, -12.557], [-1.987, 3.966, -12.506], [2.044, 7.992, -12.391], [-0.016, 6.009, -11.479], [-4.002, 6.03, -11.473], [-3.974, 10.0, -11.465], [-0.003, 10.013, -11.459], [0.008, 1.998, -11.426], [-2.003, 6.028, -9.934], [-5.997, 6.019, -9.925], [2.016, 5.98, -9.935], [-1.998, 10.014, -9.92], [-2.005, 2.008, -9.896], [2.005, 7.999, -8.513], [-6.005, 4.007, -8.51], [-2.011, 4.021, -8.502], [-2.001, 8.015, -8.496], [-6.012, 8.011, -8.497], [-8.013, 4.007, -7.103], [-4.012, 4.01, -7.088], [0.003, 8.011, -7.092], [-0.004, 4.008, -7.091], [-4.004, 8.02, -7.086], [-4.007, 2.001, -5.672], [-4.011, 6.014, -5.667], [-4.009, 10.026, -5.67], [-0.001, 2.0, -5.674], [0.001, 6.011, -5.668], [2.005, 6.015, -4.253], [-2.005, 2.005, -4.253], [-2.005, 6.015, -4.253], [-2.005, 10.024, -4.253], [-6.015, 6.015, -4.253], [2.005, 8.019, -2.835], [-2.005, 4.01, -2.835], [-2.005, 8.019, -2.835], [-6.015, 4.01, -2.835], [2.005, 4.01, -2.835], [-4.01, 8.019, -1.418], [4.01, 8.019, -1.418], [0.0, 4.01, -1.418], [0.0, 8.019, -1.418], [-4.01, 4.01, -1.418], [-4.01, 10.024, 0.0], [0.0, 2.005, 0.0], [0.0, 6.015, 0.0], [-4.01, 2.005, 0.0], [-4.01, 6.015, 0.0], [-2.005, 6.015, 1.418], [-2.005, 10.024, 1.418], [-6.015, 6.015, 1.418], [2.005, 6.015, 1.418], [-2.005, 2.005, 1.418], [-2.005, 8.019, 2.835], [-6.015, 4.01, 2.835], [2.005, 4.01, 2.835], [2.005, 8.019, 2.835], [-2.005, 4.01, 2.835], [0.0, 4.01, 4.253], [0.0, 8.019, 4.253], [-4.01, 4.01, 4.253], [-4.01, 8.019, 4.253], [0.0, 0.0, 4.253], [-0.0, 6.014, 5.672], [-4.012, 2.005, 5.669], [-4.012, 6.015, 5.67], [-4.013, 10.025, 5.672], [0.001, 2.005, 5.674], [-2.008, 2.0, 7.09], [-6.012, 6.018, 7.097], [2.003, 6.014, 7.097], [-2.006, 10.028, 7.091], [-2.008, 6.016, 7.09], [-2.004, 4.007, 8.498], [1.987, 8.019, 8.507], [-6.017, 4.012, 8.508], [-6.003, 8.02, 8.514], [-2.007, 8.022, 8.5], [-4.003, 4.008, 9.917], [0.001, 4.015, 9.914], [3.994, 8.02, 9.913], [-0.022, 8.014, 9.935], [-3.99, 8.025, 9.937], [-0.006, 1.998, 11.454], [-0.008, 10.02, 11.466], [-3.992, 6.015, 11.47], [-0.003, 6.014, 11.465], [-4.021, 10.038, 11.468], [-1.974, 4.02, 12.483], [-6.016, 3.995, 12.446], [-6.004, 7.998, 12.482], [1.97, 8.036, 12.519], [-2.027, 8.038, 12.664], [-4.218, 8.9, 15.437], [-0.136, 7.073, 15.43], [-6.191, 5.066, 15.558], [-2.207, 2.879, 15.567], [0.711, 4.053, 15.518], [-1.28, 10.064, 15.606], [-3.154, 5.966, 15.654], [2.87, 7.958, 15.717], [-5.328, 7.032, 18.18], [-1.12, 4.928, 18.198], [-3.23, 11.016, 18.288], [0.799, 8.99, 18.219], [-4.221, 3.993, 18.92], [-0.24, 1.96, 19.194], [-2.239, 7.965, 18.864], [1.796, 6.023, 19.162], [-3.1, 5.94, 21.102], [0.796, 3.975, 21.284], [-1.186, 9.962, 21.127], [2.909, 7.906, 21.579], [-2.226, 2.911, 22.036], [-6.09, 5.008, 21.834], [-0.168, 7.016, 22.017], [-4.174, 8.853, 21.817]]}}, {"contact_face": "(110)", "contact_strains_percent": [-0.3, -1.0], "area_angstrom2": 80.4, "formula": "As45Bi24Ca18Ga40", "electron_barrier_eV": 0.63, "hole_barrier_eV": 0.6, "interface_energy_J_per_m2": -0.27, "k_mesh": [4, 4, 1], "largest_force_eV_per_angstrom": 0.082, "relaxation_settled": true, "thickest_mixed_layer_angstrom": 0.0, "contact_atoms": 42, "contact_atoms_over_3.6_angstrom_from_the_semiconductors": 31, "structure_from_the_learned_potential": {"lattice_angstrom": [[4.01, 8.019, 0.0], [-8.019, 4.01, 0.0], [0.305, -0.209, 40.746]], "species": ["Bi", "Bi", "Bi", "Bi", "Bi", "Bi", "Ca", "Ca", "Ca", "Ca", "Ca", "As", "As", "As", "As", "As", "Ga", "Ga", "Ga", "Ga", "Ga", "As", "As", "As", "As", "As", "Ga", "Ga", "Ga", "Ga", "Ga", "As", "As", "As", "As", "As", "Ga", "Ga", "Ga", "Ga", "Ga", "As", "As", "As", "As", "As", "Ga", "Ga", "Ga", "Ga", "Ga", "As", "As", "As", "As", "As", "Ga", "Ga", "Ga", "Ga", "Ga", "As", "As", "As", "As", "As", "Ga", "Ga", "Ga", "Ga", "Ga", "As", "As", "As", "As", "As", "Ga", "Ga", "Ga", "Ga", "Ga", "As", "As", "As", "As", "As", "Ga", "Ga", "Ga", "Ga", "Ga", "As", "As", "As", "As", "As", "Ca", "Ca", "Ca", "Ca", "Ca", "Bi", "Bi", "Bi", "Bi", "Bi", "Bi", "Bi", "Bi", "Ca", "Ca", "Ca", "Ca", "Bi", "Bi", "Bi", "Bi", "Bi", "Bi", "Bi", "Bi", "Ca", "Ca", "Ca", "Ca", "Bi", "Bi"], "cartesian_positions_angstrom": [[-6.478, 6.804, -15.779], [-2.429, 4.86, -15.856], [-5.364, 3.869, -15.612], [-1.441, 1.902, -15.465], [-0.562, 8.466, -15.121], [-4.759, 10.211, -14.895], [-2.039, 3.968, -12.629], [2.011, 4.014, -12.569], [-6.056, 4.018, -12.447], [-2.031, 7.997, -12.309], [1.956, 8.06, -12.446], [-4.027, 5.988, -11.531], [-0.005, 5.981, -11.531], [-0.003, 2.023, -11.509], [-4.021, 2.025, -11.473], [-4.002, 10.032, -11.437], [-2.01, 5.958, -9.953], [-6.03, 6.03, -9.948], [-1.995, 2.027, -9.939], [1.979, 5.995, -9.936], [-1.996, 10.044, -9.881], [2.003, 8.019, -8.533], [-1.995, 7.99, -8.528], [-6.011, 8.014, -8.508], [-6.01, 4.034, -8.497], [-2.002, 4.001, -8.492], [0.008, 8.013, -7.102], [4.002, 8.017, -7.098], [-3.999, 8.016, -7.102], [0.01, 4.007, -7.083], [-4.01, 4.014, -7.078], [-4.012, 1.998, -5.679], [-4.007, 6.019, -5.672], [-4.008, 10.02, -5.682], [-0.002, 1.998, -5.675], [0.002, 6.013, -5.676], [2.005, 6.015, -4.253], [-2.005, 2.005, -4.253], [-2.005, 6.015, -4.253], [-2.005, 10.024, -4.253], [-6.015, 6.015, -4.253], [2.005, 8.019, -2.835], [-2.005, 4.01, -2.835], [-2.005, 8.019, -2.835], [-6.015, 4.01, -2.835], [2.005, 4.01, -2.835], [-4.01, 8.019, -1.418], [4.01, 8.019, -1.418], [0.0, 4.01, -1.418], [0.0, 8.019, -1.418], [-4.01, 4.01, -1.418], [-4.01, 10.024, 0.0], [0.0, 2.005, 0.0], [0.0, 6.015, 0.0], [-4.01, 2.005, 0.0], [-4.01, 6.015, 0.0], [-2.005, 6.015, 1.418], [-2.005, 10.024, 1.418], [-6.015, 6.015, 1.418], [2.005, 6.015, 1.418], [-2.005, 2.005, 1.418], [-2.005, 8.019, 2.835], [-6.015, 4.01, 2.835], [2.005, 4.01, 2.835], [2.005, 8.019, 2.835], [-2.005, 4.01, 2.835], [0.0, 4.01, 4.253], [0.0, 8.019, 4.253], [-4.01, 4.01, 4.253], [-4.01, 8.019, 4.253], [0.0, 0.0, 4.253], [-0.004, 6.015, 5.677], [-4.003, 2.005, 5.677], [-4.014, 6.014, 5.679], [-4.018, 10.022, 5.67], [0.003, 2.006, 5.674], [-2.011, 10.02, 7.076], [2.0, 6.025, 7.096], [-6.018, 6.021, 7.101], [-1.995, 2.0, 7.099], [-2.011, 6.014, 7.096], [-6.042, 4.0, 8.493], [-6.017, 8.033, 8.522], [2.007, 8.019, 8.523], [-2.001, 8.023, 8.502], [-1.997, 4.007, 8.514], [-4.036, 3.962, 9.887], [-3.995, 8.072, 9.926], [4.01, 8.032, 9.956], [0.004, 4.029, 9.955], [-0.005, 8.016, 9.938], [-4.019, 5.993, 11.398], [0.025, 2.009, 11.513], [-0.005, 10.012, 11.466], [0.005, 6.063, 11.531], [-3.996, 10.038, 11.538], [-2.018, 4.005, 12.418], [-5.978, 3.968, 12.573], [2.017, 4.056, 12.476], [-2.011, 8.044, 12.586], [2.041, 8.089, 12.581], [-3.947, 6.157, 14.628], [0.013, 3.796, 15.09], [-3.178, 2.329, 15.422], [-7.379, 4.386, 15.501], [1.727, 7.385, 15.811], [-2.175, 9.502, 15.747], [-1.536, 5.98, 16.637], [-5.406, 7.911, 16.753], [-0.765, 2.36, 17.77], [-4.705, 4.461, 17.525], [-0.179, 8.543, 18.338], [-4.164, 10.539, 18.335], [0.596, 5.102, 19.339], [-3.377, 7.089, 19.38], [-2.723, 3.54, 20.105], [-6.666, 5.503, 20.115], [2.362, 8.563, 20.578], [-1.696, 10.558, 20.56], [-0.931, 6.995, 21.34], [-4.975, 8.971, 21.323], [-0.16, 3.515, 22.342], [-4.214, 5.539, 22.365], [0.432, 9.73, 22.941], [-3.66, 11.63, 23.085], [1.144, 6.063, 23.983], [-2.882, 8.098, 23.998]]}, "structure_relaxed_in_r2scan": {"lattice_angstrom": [[4.01, 8.019, 0.0], [-8.019, 4.01, 0.0], [0.368, -0.198, 40.771]], "species": ["Bi", "Bi", "Bi", "Bi", "Bi", "Bi", "Ca", "Ca", "Ca", "Ca", "Ca", "As", "As", "As", "As", "As", "Ga", "Ga", "Ga", "Ga", "Ga", "As", "As", "As", "As", "As", "Ga", "Ga", "Ga", "Ga", "Ga", "As", "As", "As", "As", "As", "Ga", "Ga", "Ga", "Ga", "Ga", "As", "As", "As", "As", "As", "Ga", "Ga", "Ga", "Ga", "Ga", "As", "As", "As", "As", "As", "Ga", "Ga", "Ga", "Ga", "Ga", "As", "As", "As", "As", "As", "Ga", "Ga", "Ga", "Ga", "Ga", "As", "As", "As", "As", "As", "Ga", "Ga", "Ga", "Ga", "Ga", "As", "As", "As", "As", "As", "Ga", "Ga", "Ga", "Ga", "Ga", "As", "As", "As", "As", "As", "Ca", "Ca", "Ca", "Ca", "Ca", "Bi", "Bi", "Bi", "Bi", "Bi", "Bi", "Bi", "Bi", "Ca", "Ca", "Ca", "Ca", "Bi", "Bi", "Bi", "Bi", "Bi", "Bi", "Bi", "Bi", "Ca", "Ca", "Ca", "Ca", "Bi", "Bi"], "cartesian_positions_angstrom": [[-6.472, 6.825, -15.663], [-2.45, 4.909, -15.764], [-5.408, 3.891, -15.687], [-1.437, 1.932, -15.545], [-0.59, 8.461, -15.141], [-4.902, 10.156, -14.942], [-2.02, 3.966, -12.612], [2.019, 4.009, -12.524], [-6.043, 4.026, -12.485], [-2.009, 7.989, -12.304], [1.958, 8.055, -12.474], [-4.016, 5.989, -11.48], [0.001, 5.979, -11.482], [-0.002, 2.014, -11.468], [-4.012, 2.027, -11.443], [-3.986, 10.034, -11.438], [-2.006, 5.96, -9.926], [-6.023, 6.019, -9.929], [-1.995, 2.019, -9.923], [1.993, 6.0, -9.929], [-2.0, 10.052, -9.881], [2.007, 8.016, -8.522], [-1.994, 7.999, -8.523], [-6.006, 8.015, -8.505], [-6.009, 4.031, -8.484], [-2.0, 3.996, -8.483], [0.005, 8.012, -7.102], [4.003, 8.016, -7.093], [-3.996, 8.016, -7.1], [0.012, 4.009, -7.084], [-4.007, 4.012, -7.075], [-4.01, 1.998, -5.674], [-4.007, 6.02, -5.667], [-4.008, 10.019, -5.675], [-0.0, 2.001, -5.671], [0.003, 6.015, -5.67], [2.005, 6.015, -4.253], [-2.005, 2.005, -4.253], [-2.005, 6.015, -4.253], [-2.005, 10.024, -4.253], [-6.015, 6.015, -4.253], [2.005, 8.019, -2.835], [-2.005, 4.01, -2.835], [-2.005, 8.019, -2.835], [-6.015, 4.01, -2.835], [2.005, 4.01, -2.835], [-4.01, 8.019, -1.418], [4.01, 8.019, -1.418], [0.0, 4.01, -1.418], [0.0, 8.019, -1.418], [-4.01, 4.01, -1.418], [-4.01, 10.024, 0.0], [0.0, 2.005, 0.0], [0.0, 6.015, 0.0], [-4.01, 2.005, 0.0], [-4.01, 6.015, 0.0], [-2.005, 6.015, 1.418], [-2.005, 10.024, 1.418], [-6.015, 6.015, 1.418], [2.005, 6.015, 1.418], [-2.005, 2.005, 1.418], [-2.005, 8.019, 2.835], [-6.015, 4.01, 2.835], [2.005, 4.01, 2.835], [2.005, 8.019, 2.835], [-2.005, 4.01, 2.835], [0.0, 4.01, 4.253], [0.0, 8.019, 4.253], [-4.01, 4.01, 4.253], [-4.01, 8.019, 4.253], [0.0, 0.0, 4.253], [0.0, 6.016, 5.672], [-4.006, 2.006, 5.67], [-4.011, 6.015, 5.673], [-4.016, 10.022, 5.664], [0.001, 2.007, 5.668], [-2.01, 10.023, 7.075], [2.005, 6.025, 7.096], [-6.017, 6.021, 7.094], [-1.998, 2.003, 7.094], [-2.006, 6.014, 7.094], [-6.034, 4.004, 8.484], [-6.015, 8.03, 8.513], [2.012, 8.025, 8.512], [-1.999, 8.026, 8.494], [-1.998, 4.008, 8.508], [-4.034, 3.983, 9.883], [-3.996, 8.052, 9.912], [4.018, 8.036, 9.938], [0.004, 4.028, 9.937], [0.001, 8.018, 9.918], [-4.019, 5.998, 11.402], [0.035, 2.008, 11.486], [0.002, 10.021, 11.439], [0.002, 6.059, 11.481], [-3.997, 10.044, 11.478], [-2.011, 3.998, 12.43], [-5.973, 3.957, 12.594], [2.015, 4.075, 12.465], [-2.015, 8.052, 12.534], [2.038, 8.08, 12.545], [-3.886, 6.217, 14.707], [0.011, 3.816, 15.072], [-3.206, 2.328, 15.527], [-7.364, 4.359, 15.562], [1.712, 7.354, 15.735], [-2.178, 9.494, 15.616], [-1.522, 5.956, 16.656], [-5.478, 7.84, 16.798], [-0.709, 2.398, 17.784], [-4.705, 4.487, 17.584], [-0.188, 8.511, 18.333], [-4.198, 10.476, 18.316], [0.607, 5.102, 19.402], [-3.379, 7.096, 19.39], [-2.712, 3.531, 20.153], [-6.661, 5.498, 20.192], [2.371, 8.564, 20.543], [-1.683, 10.556, 20.503], [-0.953, 6.986, 21.309], [-4.985, 8.954, 21.311], [-0.149, 3.536, 22.364], [-4.16, 5.609, 22.393], [0.4, 9.688, 22.916], [-3.671, 11.58, 23.063], [1.115, 6.08, 23.953], [-2.827, 8.168, 23.996]]}}], "notes_on_the_results": {"notes": ["in cells 1 and 2 the two interfaces together are rich in the semiconductor's anions, as the search could choose among a face's endings and add atoms; a real contact with fewer to draw on could have another barrier", "a negative interface energy may mean that the two crystals gain by reacting, or may come from where a free chemical potential was put in its range. The barrier is that of the arrangements found, and another search could give a different one", "the search could add or remove atoms at the chemical potentials given, as if from a reservoir, and the interface energy includes what that gained; had the two crystals been their only source, with pure elements left over, the same cells would give 0.45 J/m², or less if those elements reacted in turn", "the calculated gap is 0.2 to 0.4 eV narrower than the measured one"]}, "run_times": ["structure search with the learned potential PET-MAD, 2 runs (126 to 127 atoms): 538 to 639 s each on 16 vCPUs (AMD EPYC).", "r²SCAN relaxation in our DFT code, 2 runs (126 to 127 atoms): 144 to 339 s each on 16 vCPUs (AMD EPYC, Intel Xeon).", "r²SCAN single point in our DFT code (126 atoms): 339 s on 60 vCPUs (AMD EPYC).", "r²SCAN single point in our DFT code (127 atoms): 165 s on 60 vCPUs (AMD EPYC)."]}